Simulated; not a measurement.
{"formula": "Ba5Al5Sn", "space_group": "P-6m2", "property": "electric field gradients and quadrupole couplings", "method": {"name": "r²SCAN", "program": "dft", "known_error": "In our tests on 74 crystals, 83 quadrupole couplings of various elements lay typically 10% from the measured ones, and within 25% four times in five, though small ones can be far off."}, "notes": ["The gradients are for atoms at rest. Vzz is the tensor's principal value of largest size. A coupling is the size of eQVzz/h, for the isotope's tabulated quadrupole moment Q (Stone, IAEA, INDC(NDS)-0833, 2021). A site's number counts its element's sites in the structure's order.", "Spin–orbit coupling is left out, which can move the gradients at and beside Sn. In our tests it moved some heavy elements' by next to nothing, and Bi's in Bi₂Se₃ by over half."], "caution": "Some of these results are doubtful; see the notes after them.", "structure": {"cell": {"a": 6.067, "c": 11.24}, "sites": [["Ba", "1a", 0, 0, 0], ["Ba", "2h", "1/3", "2/3", 0.3276], ["Ba", "2i", "2/3", "1/3", 0.2007], ["Al", "2g", 0, 0, 0.3257], ["Al", "3k", 0.8219, 0.1781, 0.5], ["Sn", "1c", "1/3", "2/3", 0]], "relaxed_in": "r²SCAN", "starting_structure": "a calculated one from the Materials Project"}, "values": {"sites": {"Ba1": {"Vzz_1e21_V_per_m2": -2.78, "asymmetry": 0.0, "isotope": "137Ba", "quadrupole_coupling_size_MHz": 15.8, "highest_NQR_line_MHz": 7.92}, "Ba2": {"Vzz_1e21_V_per_m2": 0.69, "asymmetry": 0.0, "isotope": "137Ba", "quadrupole_coupling_size_MHz": 3.94, "highest_NQR_line_MHz": 1.97}, "Ba3": {"Vzz_1e21_V_per_m2": -4.73, "asymmetry": 0.0, "isotope": "137Ba", "quadrupole_coupling_size_MHz": 27.0, "highest_NQR_line_MHz": 13.5}, "Al1": {"Vzz_1e21_V_per_m2": -0.6, "asymmetry": 0.0, "Vzz_axis": "along c", "isotope": "27Al", "quadrupole_coupling_size_MHz": 2.13, "highest_NQR_line_MHz": 0.638}, "Al2": {"Vzz_1e21_V_per_m2": -1.26, "asymmetry": 0.3, "Vzz_axis": "along c", "isotope": "27Al", "quadrupole_coupling_size_MHz": 4.48, "highest_NQR_line_MHz": 1.32}, "Sn": {"Vzz_1e21_V_per_m2": 2.96, "asymmetry": 0.0}}}, "ground_state": {"method": "r²SCAN", "program": "dft", "energy_above_hull_meV_per_atom": 0, "magnetic_order": "none"}, "notes_on_the_results": {"notes": ["At Al1, a coarser mesh of k-points changes the gradient by 6%.", "By Löwdin's projections, Al1's p orbital along the axis of Vzz holds 0.79 electrons, and the two across it 0.72 each on average; Al2's p orbital along the axis of Vzz holds 0.77 electrons, and the two across it 0.70 each on average. These counts move charge from anions to cations, so they compare only between sites with like neighbours, and to about 0.03 electron. So small an imbalance says little about the gradient.", "At Ba1, Ba2, Ba3 and Sn, a coarser mesh of k-points may change the gradient by up to a quarter, or by 0.04 × 10²¹ V/m² where it is small."]}, "run_times": {"this_property": ["r²SCAN single point with electric field gradients (11 atoms, 726 k-points): 6 s on 16 vCPUs (AMD EPYC).", "r²SCAN single point with electric field gradients (11 atoms, 320 k-points): 10 s on 4 vCPUs (AMD EPYC).", "r²SCAN single point (11 atoms, 320 k-points): 17 s on 4 vCPUs (AMD EPYC).", "Together these used 3.4 vCPU-minutes."]}}